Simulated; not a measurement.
{"formula": "Na2B12H12", "space_group": "P2_1/c", "property": "Seebeck coefficient against doping and temperature", "of": {"carriers": "electrons"}, "method": {"name": "Boltzmann equation at a constant relaxation time, on r²SCAN's bands with spin–orbit coupling", "program": "The DFT code and BoltzTraP2 26.3.1", "known_error": "In our only tests with gaps over 1 eV in r²SCAN, on three oxides and TiCoSb, whose gaps reach 2.2 eV, it fell short of all 14 measured coefficients, typically by a third. Our checks add no k-points between the lines that a note describes, so a value can occasionally be off by several times what they show, above all where many bands cross near an edge, as in a supercell."}, "notes": ["Each mass is that of one parabolic band with as many electrons and the same conductivity or Seebeck coefficient.", "The values without an axis are for grains of all orientations side by side. In so low a symmetry the axes are the conductivity's principal ones, which are found anew at each doping and temperature.", "While one sign of carrier conducts, the coefficient depends on how the relaxation time changes with energy, and not on its length. The second set of values has scattering in proportion to the density of states, which in doped crystals missed measurements by more, nearly always falling short, and sometimes had the wrong sign.", "The highest power factor is sought among the dopings of 10¹⁷ to 10²¹ per cm³ that give the coefficient the carriers' own sign, and leave the Fermi level within 0.5 eV of the gap.", "Doping only moves the Fermi level in the static crystal's bands, which is crude at 10²¹ per cm³. Phonon drag and polarons are left out, and whether the crystal can be so doped or so heated isn't calculated.", "The remaining notes are on the crystal's structure and ground state.", "The gap in r²SCAN is typically 20 to 30% too narrow, by our tests."], "caution": "The crystal's structure or ground state is in some doubt; see the notes after the results.", "values": {"net_doping_per_cm3": [1e+18, 1e+19, 1e+20, 1e+21], "seebeck_coefficient_microvolt_per_K": {"300 K": [-416, -225, -75, null], "600 K": [-507, -311, -134, null], "900 K": [-560, -363, -178, null]}, "seebeck_coefficient_with_scattering_by_density_of_states_microvolt_per_K": {"300 K": [-371, -183, -48, null], "600 K": [-458, -264, -95, null], "900 K": [-509, -313, -131, null]}, "seebeck_coefficient_by_axis_microvolt_per_K": {"best conducting": {"300 K": [null, null, -75, null], "600 K": [-507, -312, -135, null], "900 K": [-561, -364, -179, null]}, "second": {"300 K": [-416, -225, -75, null], "600 K": [-507, -311, -134, null], "900 K": [-561, -364, -178, null]}, "third": {"300 K": [-416, -224, -74, null], "600 K": [-506, -310, -133, null], "900 K": [-559, -362, -176, null]}}, "conductivity_over_relaxation_time_1e18_per_ohm_m_s": {"300 K": [0.05, 0.5, 4.8, null], "600 K": [0.049, 0.48, 4.7, null], "900 K": [0.047, 0.47, 4.5, null]}, "conductivity_over_relaxation_time_by_axis_1e18_per_ohm_m_s": {"best conducting": {"300 K": [null, null, 5.0, null], "600 K": [0.05, 0.5, 4.9, null], "900 K": [0.049, 0.48, 4.7, null]}, "second": {"300 K": [0.051, 0.51, 4.9, null], "600 K": [0.05, 0.5, 4.8, null], "900 K": [0.048, 0.48, 4.6, null]}, "third": {"300 K": [0.047, 0.47, 4.5, null], "600 K": [0.046, 0.45, 4.4, null], "900 K": [0.044, 0.43, 4.2, null]}}, "fermi_level_above_the_conduction_band_bottom_eV": {"300 K": [-0.06, 0.01, 0.13, null], "600 K": [-0.18, -0.05, 0.12, null], "900 K": [-0.31, -0.13, 0.09, null]}, "conductivity_mass_in_electron_masses": {"300 K": [0.56, 0.56, 0.59, null], "600 K": [0.58, 0.58, 0.6, null], "900 K": [0.6, 0.61, 0.62, null]}, "seebeck_mass_in_electron_masses": {"300 K": [0.55, 0.55, 0.56, null], "600 K": [0.56, 0.56, 0.56, null], "900 K": [0.56, 0.56, 0.57, null]}, "highest_power_factor_over_relaxation_time_1e10_W_per_m_K2_s": {"300 K": 3.1, "600 K": 8.4, "900 K": 15}, "doping_at_that_power_factor_per_cm3": {"300 K": 4e+19, "600 K": 1e+20, "900 K": 2e+20}, "seebeck_coefficient_at_that_power_factor_microvolt_per_K": {"300 K": -130, "600 K": -137, "900 K": -140}, "gap_of_these_bands_eV": 6.05}, "structure": {"cell": {"a": 7.05, "b": 10.478, "c": 9.389, "beta": 132.5}, "sites": [["Na", "4e", 0.1167, 0.1852, 0.4761], ["B", "4e", 0.2098, 0.0278, 0.7799], ["B", "4e", 0.2716, 0.0604, 0.9928], ["B", "4e", 0.2606, 0.6001, 0.4265], ["B", "4e", 0.4196, 0.1546, 0.933], ["B", "4e", 0.4005, 0.6051, 0.3249], ["B", "4e", 0.5012, 0.5515, 0.6712], ["H", "4e", 0.0008, 0.0478, 0.6244], ["H", "4e", 0.1071, 0.0993, 0.9871], ["H", "4e", 0.0906, 0.671, 0.3737], ["H", "4e", 0.3649, 0.2357, 0.3852], ["H", "4e", 0.3319, 0.6793, 0.2011], ["H", "4e", 0.4959, 0.5861, 0.79]], "relaxed_in": "r²SCAN", "starting_structure": "a measured one from the Crystallography Open Database"}, "ground_state": {"method": "r²SCAN", "program": "dft", "energy_above_hull_meV_per_atom": 0, "magnetic_order": "none"}, "notes_on_the_results": {"notes": ["The bands have a gap of 6.05 eV, against a gap of 6.05 eV without spin–orbit coupling.", "Within 0.3 eV of their bottom, the conduction bands have minima at Γ (one valley).", "The sums count the calculated bands' states within 1.2 eV of the band edges, with BoltzTraP2's limit on the Fermi function's argument (fd._FD_XMAX) set to 60. For the second set, our script finds the mean squared velocity at each energy in bins of 0.005 meV, on up to eight randomly shifted k-meshes.", "BoltzTraP2 interpolated the bands from 375 k-points that symmetry leaves distinct, and misses further points near the edges by about 2 meV. The crystal's lattice planes lie up to 10.5 Å apart, so each k-point near a band edge was put on a line of 12 across the zone, at right angles to those planes. As a check, the sums were repeated with lines of half as many, and with a Fourier series that is smoother from one line to the next, each time with other random shifts. That changes the given tables of Seebeck coefficients and conductivities by 5% or less, with a coefficient's size taken as at least 86 μV/K and at most 500. Any that it changes by over 5%, or doesn't give, is null, as is an axis's coefficient wherever its conductivity is. So is any mass or power factor that rests on one, or itself changes by over 10%, or whose best doping isn't settled.", "A Seebeck coefficient is also null where the Fermi level would lie over 0.5 eV beyond the gap, which wasn't calculated.", "The remaining notes are on the crystal's structure and ground state.", "Learned potentials relaxed some other structures of this formula and put them higher, and DFT didn't calculate them, so one may still be lower."]}, "run_times": {"this_property": ["r²SCAN+SOC single point with band energies, 3 runs (52 atoms, 24 k-points): from 41 s (bands at 26 k-points) to 2.5 min (bands at 113 k-points) on 16 vCPUs (Intel Xeon), summing to 4.2 min.", "r²SCAN+SOC single point with band energies (52 atoms, 24 k-points, bands at 236 k-points): 5.1 min on 16 vCPUs (Intel Xeon).", "BoltzTraP2, band interpolation and Boltzmann transport, 3 runs (52 atoms, 23 bands): from 19 s (375 irreducible k-points) to 22 s (252 irreducible k-points) on 4 vCPUs (AMD EPYC), summing to 63 s.", "BoltzTraP2, band interpolation and search for valleys (52 atoms, 23 bands, 145 irreducible k-points): 2 s on 4 vCPUs (AMD EPYC).", "Together these used 2.6 vCPU-hours."]}}